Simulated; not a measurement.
{"formula": "MgCu2Ga4", "space_group": "C2/m", "property": "orbital make-up of the electronic states", "method": {"name": "r²SCAN, with Löwdin's projections of the states", "program": "our DFT code", "known_error": "In our tests on 61 crystals, our DFT code and VASP agreed within 0.05 eV on a centre and 1 point on a share nine times in ten, but another choice of orbitals often changes a share by 10 to 60% of itself, and typically moves a centre by 0.1 eV, or by 0.3 for an early metal's d and 0.7 for a metal's p."}, "notes": ["Our DFT code projects the states on free atoms' orbitals, made orthogonal by Löwdin's method, and our own script averages over energy, so counts and shares are approximate.", "A shell's centre is the mean energy of the middle 80% of its filled states, over all its element's atoms, and its marks are the means around their 10% and 90% points. Its count includes its share of the bonds, so a formally empty shell has one too.", "Energies are from the Fermi level, and states are counted down to −12 eV, or −17 for Ga 4s and Ga 4p. A shell may have gaps between its marks, so its centre is a mean and needn't be a level. Weight in a distant band can pull a mark far out, and the centre too.", "Densities of states are of both spins, and are converged to about 5%, except beside narrow peaks and in dips. Those at the Fermi level are averaged over about 0.1 eV, so beside a steep edge they take in its tail.", "The rest of the states lies in shells that aren't named, such as most elements' outer s, or in no orbital, as between the atoms. Most metals' empty p shells aren't projected on, so their neighbours' counts and shares take in part of that weight."], "structure": {"cell": {"a": 8.352, "b": 6.234, "c": 4.869, "beta": 119.05}, "sites": [["Mg", "2a", 0, 0, 0], ["Cu", "4i", 0.4519, 0, 0.7053], ["Ga", "8j", 0.1871, 0.2064, 0.7057]], "relaxed_in": "r²SCAN", "starting_structure": "a calculated one from the Alexandria database"}, "values": {"filled_shells": {"Cu 3d": {"electrons_per_atom": 9.7, "centre_eV": -3.56, "lower_mark_eV": -4.6, "upper_mark_eV": -2.5}, "Ga 4s": {"electrons_per_atom": 1.2, "centre_eV": -6.7, "lower_mark_eV": -10.3, "upper_mark_eV": -1.5}, "Ga 4p": {"electrons_per_atom": 2.5, "centre_eV": -4.02, "lower_mark_eV": -8.6, "upper_mark_eV": -0.8}}, "states_at_the_fermi_level_per_eV_per_atom": 0.29, "mean_states_per_eV_per_atom_in_ranges_from_the_fermi_level": {"−1.5 to 0 eV": 0.31, "−0.3 to 0 eV": 0.28, "0 to 0.3 eV": 0.3, "0 to 1.5 eV": 0.31}, "shares_at_the_fermi_level_percent": {"Ga 4p": 56, "Ga 4s": 17, "Cu 3d": 10, "the rest": 18}, "states_at_the_fermi_level_per_eV_per_atom_of_its_element": {"Cu 3d": 0.096, "Ga 4s": 0.083, "Ga 4p": 0.28}}, "ground_state": {"method": "r²SCAN", "program": "our DFT code", "energy_above_hull_meV_per_atom": 130, "magnetic_order": "none"}, "notes_on_the_results": {"notes": ["Within 1.5 eV of the Fermi level the density of states, per eV and atom and averaged over about 0.1 eV, is highest (0.38) at the lower end of that range. Within 1.5 eV of the Fermi level it is lowest (0.26) at −0.40 eV."]}, "run_times": {"this_property": ["Our DFT code, r²SCAN single point with density of states (7 atoms, 8×8×8 k-mesh, 3,136-point k-mesh for the density of states): 22 s on 16 vCPUs (AMD EPYC)."]}}